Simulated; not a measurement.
{"formula": "Tl3AgPu2Se6", "space_group": "C2/m", "property": "orbital make-up of the electronic states", "method": {"name": "r²SCAN+rVV10, with Löwdin's projections of the states", "program": "our DFT code", "known_error": "In our tests on 61 crystals, our DFT code and VASP agreed within 0.05 eV on a centre and 1 point on a share nine times in ten, but another choice of orbitals often changes a share by 10 to 60% of itself, and typically moves a centre by 0.1 eV, or by 0.3 for an early metal's d and 0.7 for a metal's p."}, "notes": ["Our DFT code projects the states on free atoms' orbitals, made orthogonal by Löwdin's method, and our own script averages over energy, so counts and shares are approximate.", "A shell's centre is the mean energy of the middle 80% of its filled states, over all its element's atoms, and its marks are the means around their 10% and 90% points. Its count includes its share of the bonds, so a formally empty shell has one too.", "Energies are from the valence-band top, and states are counted down to −12 eV, or −17 for Tl 6s, Tl 6p, Pu 6d and Se 4p. A shell may have gaps between its marks, so its centre is a mean and needn't be a level. Weight in a distant band can pull a mark far out, and the centre too.", "In reality the 5f states of Pu are much changed by spin–orbit coupling and by correlation, which are left out, so their figures are only a rough guide.", "The shares of the highest filled and the lowest empty state are means over any states that are degenerate with them. Those within 0.3 eV can differ, since a flatter band nearby can outweigh that state.", "The rest of the states lies in shells that aren't named, such as most elements' outer s, or in no orbital, as between the atoms. Most metals' empty p shells aren't projected on, so their neighbours' counts and shares take in part of that weight.", "The d shell of Pu is wide enough to take in part of the neighbours' states, so its weight in the filled states can be too high.", "These states are calculated without spin–orbit coupling, which would split Se 4p and Tl 6p, and could mix or swap the make-up of the band edges.", "The remaining notes are on the crystal's structure and ground state.", "A partly filled 5f shell has several states in r²SCAN, and a calculation can end in one that is up to 0.1 eV per atom above the lowest, with another gap and another ranking of the magnetic orders.", "r²SCAN puts the filled 5f levels of plutonium too high and the empty ones too low, so the real gap may be much wider than r²SCAN's.", "The ground state's band edges weren't searched for again with spin–orbit coupling, so its gap with that may be too wide. The ground state's two gaps alone don't show whether spin–orbit coupling has inverted the bands.", "With spin–orbit coupling a gap in r²SCAN+rVV10 is usually too narrow, unless the bands are inverted, so it needn't be nearer the real one than the gap without.", "r²SCAN+rVV10 can choose the wrong magnetic order, or give one to a crystal that really has none."], "caution": "The crystal's structure or ground state is in some doubt; see the notes after the results.", "values": {"filled_shells": {"Tl 6s": {"electrons_per_atom": 1.9, "centre_eV": -4.27, "lower_mark_eV": -5.8, "upper_mark_eV": -0.7}, "Tl 6p": {"electrons_per_atom": 1.0, "centre_eV": null, "lower_mark_eV": null, "upper_mark_eV": -1.0}, "Ag 4d": {"electrons_per_atom": 9.8, "centre_eV": -3.2, "lower_mark_eV": -3.7, "upper_mark_eV": -1.6}, "Pu 6d": {"electrons_per_atom": 2.3, "centre_eV": null, "lower_mark_eV": null, "upper_mark_eV": -1.0}, "Pu 5f": {"electrons_per_atom": 5.1, "centre_eV": -1.14, "lower_mark_eV": -2.2, "upper_mark_eV": -0.2}, "Se 4p": {"electrons_per_atom": 4.4, "centre_eV": -2.07, "lower_mark_eV": -4.1, "upper_mark_eV": -0.5}}, "shares_within_0.3_eV_of_the_valence_band_top_percent": {"Se 4p": 44, "Pu 5f": 36, "Ag 4d": 6, "Tl 6s": 6, "Pu 6d": 3, "Tl 6p": 2, "the rest": 2}, "shares_within_0.3_eV_of_the_conduction_band_bottom_percent": {"Pu 5f": 79, "Se 4p": 14, "Pu 6d": 2, "Tl 6p": 2, "Ag 4d": 1, "Tl 6s": 1, "the rest": 1}, "shares_of_the_highest_filled_state_percent": {"Se 4p": 51, "Pu 5f": 19, "Ag 4d": 13, "Tl 6s": 10, "Pu 6d": 4, "Tl 6p": 2, "the rest": 1}, "shares_of_the_lowest_empty_state_percent": {"Pu 5f": 94, "Pu 6d": 2, "Se 4p": 2}}, "structure": {"cell": {"a": 7.202, "b": 12.502, "c": 7.852, "beta": 107.54}, "sites": [["Tl", "2a", 0, 0, 0], ["Tl", "4g", 0, 0.3379, 0], ["Ag", "2d", 0, 0.5, 0.5], ["Pu", "4h", 0, 0.1675, 0.5], ["Se", "4i", 0.2286, 0, 0.6991], ["Se", "8j", 0.2406, 0.3286, 0.7092]], "relaxed_in": "r²SCAN+rVV10", "starting_structure": "a calculated one from the Alexandria database"}, "ground_state": {"method": "r²SCAN+rVV10", "program": "our DFT code", "energy_above_hull_meV_per_atom": 40, "magnetic_order": "antiferromagnetic"}, "notes_on_the_results": {"notes": ["Part of Tl 6p lies far down, among the s bands, which pull its lower mark down to −12.2 eV, and can pull its centre too, which comes out at −3.96 eV, so neither is given as a value.", "Part of Pu 6d lies far down, among the s bands, which pull its lower mark down to −12.4 eV, and can pull its centre too, which comes out at −4.23 eV, so neither is given as a value.", "The remaining notes are on the crystal's structure and ground state.", "The ground state's moments on plutonium are the spins alone, without the orbital moments that spin–orbit coupling brings. The real moments on plutonium, and their order, may be quite different, or they may vanish."]}, "run_times": {"this_property": ["Our DFT code, r²SCAN+rVV10 single point with density of states (24 atoms, 75 k-points, 324-point k-mesh for the density of states, spin-polarised): 11 min on 16 vCPUs (Intel Xeon)."]}}